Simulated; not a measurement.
{"formula": "C8H16CuN2O5", "space_group": "Pmmn", "property": "lattice thermal conductivity", "of": {"temperature_K": 300}, "method": {"name": "harmonic phonons by finite displacements in r²SCAN+rVV10", "program": "Our DFT code for the forces and phonopy 4.13 for the interpolation, with our own scripts for the force constants and sums", "known_error": "In our tests of r²SCAN, 11 of 136 crystals with a measured structure had an imaginary mode, and in 7 crystals whose lowest mode was at 20i to 73i cm⁻¹, VASP's lay within 9 cm⁻¹ of it."}, "notes": ["Its magnetic state has less symmetry than its space group, as has any distortion that comes with it, which can split modes, and where it makes two kinds of one named point, the softer is listed.", "The remaining notes are on the crystal's structure and ground state.", "r²SCAN binds monovalent Cu in oxides too weakly against divalent Cu and the metal, by about 0.1 eV for each Cu atom in our test against measurement. So it makes Cu₂O unstable against CuO and Cu, though the real one is stable.", "Without a U, the gap in r²SCAN+rVV10 of a compound with moments on an open d shell can be several times too narrow.", "r²SCAN+rVV10 can choose the wrong magnetic order, or give one to a crystal that really has none."], "caution": "Some of these results are doubtful; see the notes after them.", "values": {"conductivity_W_per_m_K": null}, "structure": {"origin_choice": 2, "cell": {"a": 6.731, "b": 11.787, "c": 6.244}, "sites": [["N", "4f", 0.5583, 0.25, 0.1601], ["H", "4e", 0.25, 0.1833, 0.7184], ["H", "4e", 0.25, 0.5644, 0.3576], ["H", "8g", 0.0731, 0.6497, 0.1134], ["H", "8g", 0.0807, 0.5732, 0.8707], ["H", "8g", 0.0749, 0.6751, 0.5381], ["Cu", "2a", 0.25, 0.25, 0.1666], ["C", "4e", 0.25, 0.0282, 0.3859], ["C", "4f", 0.6348, 0.25, 0.3821], ["C", "8g", 0.1353, 0.6483, 0.9523], ["O", "2a", 0.25, 0.25, 0.8126], ["O", "4e", 0.25, 0.0613, 0.5744], ["O", "4e", 0.25, 0.0855, 0.2143]], "relaxed_in": "r²SCAN+rVV10", "starting_structure": "a measured one from the Crystallography Open Database"}, "ground_state": {"method": "r²SCAN+rVV10", "program": "our DFT code", "energy_above_hull_meV_per_atom": 181, "magnetic_order": "antiferromagnetic"}, "notes_on_the_results": {"notes": ["No conductivity was calculated, since the Boltzmann equation needs every phonon to be real.", "There are imaginary modes at 8 of the 8 wavevectors that were calculated. The lowest calculated mode is 118i cm⁻¹ at Γ. It has 53% of its kinetic energy on H and 44% on C. H moves furthest. So the crystal would distort at 0 K, unless zero-point motion prevents it. Heat can make such a structure stable, which harmonic phonons can't show.", "The remaining notes are on the crystal's structure and ground state.", "Its volume ends 6% smaller than in the measured structure from which it began. The calculation leaves out thermal and zero-point expansion."]}, "run_times": {"this_property": ["Our DFT code, r²SCAN+rVV10 single point, 452 runs (spin-polarised): from 51 s (128 atoms, 32 k-points) to 9.9 min (256 atoms, 16 k-points) on 16 vCPUs, summing to 21 h.", "Our DFT code, PBEsol+U single point, 2 runs (128 atoms, 12 k-points, spin-polarised): 16 to 19 s each on 16 vCPUs.", "Our DFT code, PBEsol+U search for the lowest filling of the orbitals (128 atoms, 4 k-points, spin-polarised, light settings): 25 s on 16 vCPUs (AMD EPYC).", "Our DFT code, PBEsol+U relaxation, 2 runs (128 atoms, spin-polarised): 63 s (40 k-points, 2 steps) and 67 s (12 k-points, 15 steps) on 16 vCPUs (AMD EPYC).", "Our DFT code, PBEsol+U single point with band energies, 2 runs (128 atoms, 40 k-points, spin-polarised): 42 s (bands at 10 k-points) and 86 s (bands at 46 k-points) on 16 vCPUs (AMD EPYC).", "Our DFT code, PBEsol+U DFPT permittivity and Born charges with their ground state (128 atoms, 24 k-points, further k-points of its own for the field's response, spin-polarised): 3.1 min on 16 vCPUs (AMD EPYC).", "phonopy, phonon spectrum and thermal properties from given force constants (64 atoms): 30 s on 4 vCPUs (AMD EPYC).", "phonopy, phonon density of states from given force constants (64 atoms): 8 s on 4 vCPUs (AMD EPYC).", "Together these used 336 vCPU-hours."]}}